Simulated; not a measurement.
{"formula": "WMoC2", "space_group": "Imm2", "property": "electric field gradients and quadrupole couplings", "method": {"name": "r²SCAN", "program": "dft", "known_error": "In our tests on 74 crystals, 83 quadrupole couplings of various elements lay typically 10% from the measured ones, and within 25% four times in five, though small ones can be far off."}, "notes": ["The gradients are for atoms at rest. Vzz is the tensor's principal value of largest size. A coupling is the size of eQVzz/h, for the isotope's tabulated quadrupole moment Q (Stone, IAEA, INDC(NDS)-0833, 2021). A site's number counts its element's sites in the structure's order.", "Spin–orbit coupling is left out, which can move the gradients at and beside W. In our tests it moved some heavy elements' by next to nothing, and Bi's in Bi₂Se₃ by over half.", "We haven't compared a gradient at W with measurement, so the known error doesn't cover it."], "caution": "Some of these results are doubtful; see the notes after them.", "structure": {"cell": {"a": 2.868, "b": 2.872, "c": 10.082}, "sites": [["W", "2a", 0, 0, 0], ["Mo", "2b", 0, 0.5, 0.2504], ["C", "2a", 0, 0, 0.5818], ["C", "2b", 0, 0.5, 0.8336]], "relaxed_in": "r²SCAN", "starting_structure": "a calculated one from the Alexandria database"}, "values": {"sites": {"W": {"Vzz_1e21_V_per_m2": 10.7, "asymmetry": 0.33}, "Mo": {"Vzz_1e21_V_per_m2": -4.04, "asymmetry": 0.62, "Vzz_axis": "along b", "isotope": "95Mo", "quadrupole_coupling_size_MHz": 2.15, "highest_NQR_line_MHz": 0.605}, "C1": {"Vzz_1e21_V_per_m2": 0.44, "asymmetry": 0.48}, "C2": {"Vzz_1e21_V_per_m2": -0.18, "asymmetry": 0.7}}}, "ground_state": {"method": "r²SCAN", "program": "dft", "energy_above_hull_meV_per_atom": 17, "magnetic_order": "none"}, "notes_on_the_results": {"notes": ["By Löwdin's projections, Mo's d orbitals hold 4.94 electrons, and dxy + dx²−y² − (dxz + dyz)/2 − dz² is −0.07, with z along the axis of Vzz. These counts move charge from anions to cations, so they compare only between sites with like neighbours, and to about 0.03 electron. A positive imbalance makes Vzz more positive, but uneven p orbitals, which aren't counted, often outweigh it.", "At W, C1 and C2, a coarser mesh of k-points may change the gradient by up to a quarter, or by 0.04 × 10²¹ V/m² where it is small.", "The remaining notes are on the crystal's structure and ground state.", "Another structure of this formula, one from the Materials Project in space group Pmm2, lies 16 meV per atom below the crystal."]}, "run_times": {"this_property": ["r²SCAN single point with electric field gradients, 2 runs (4 atoms): 23 s (9,600 k-points) and 45 s (24,696 k-points) on 16 vCPUs (Intel Xeon).", "r²SCAN single point (4 atoms, 6,480 k-points): 70 s on 4 vCPUs (Intel Xeon).", "Together these used 23 vCPU-minutes."]}}